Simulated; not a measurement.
{"material": "amorphous Ti₀.₉Zr₀.₁O₂ on GaSb", "family": "amorphous insulators on silicon, germanium and other cubic channels", "design": {"channel": "GaSb", "host": "Ti", "guest": "Zr", "share": 0.1, "nitrogen": 0}, "what": "one periodic stack of amorphous Ti₀.₉Zr₀.₁O₂ and GaSb(001), with two interfaces", "formula": "Ga48Ti47Zr5O116Sb40", "method": "A stack is periodic, with two abrupt interfaces on GaSb(001), and has no native oxide, interlayer, hydrogen or fixed charge. Both of the channel's faces end in Ga. The insulator has just enough extra anions to take the electrons of the faces' cut bonds. The insulator was melted and quenched between the faces by the learned potential PET-MAD, with every mass set to 25 u, under restraints that keep the channel whole, its back bonds free of anions, the anions apart and the film unpolarised. Then r²SCAN relaxed it for up to about eight steps at one k-point, with the channel's inner planes held, and lined up the two sides by the potentials at their atoms. The insulator's edges are medians over 6 cells of the glass alone, which PET-MAD quenched and r²SCAN relaxed. They are from PBE0 with 1/ε∞ of exact exchange, in one snapshot of PET-MAD's zero-point and 300 K vibrations. The channel's edges are HSE06's at r²SCAN's lattice, with the valence edge raised as spin–orbit coupling raises r²SCAN's. The code is our DFT code, but for the channel's lattice and spin–orbit shift and the glass's ε∞, which are VASP's.", "check_against_measurements": {"summary": "This method failed its check, against internal photoemission from one group on 12 channels and photoemission from seven groups on silicon. Between channels, a change in the insulator's conduction edge over the channel's valence edge was 0.68 eV off (root mean square), where 0.5 was allowed and predicting no change gives 0.70. A change of insulator was 0.69 eV off for electrons, against 0.64, and 0.87 for holes, against 0.92. Without silica, both were about twice as far off as predicting no change. Against internal photoemission, the conduction edges of insulators other than silica lay 0.5 eV too low on silicon, on average, and 0.5 eV too high on germanium. Barriers for holes were 0.7 eV too high on average, and Al₂O₃'s and HfO₂'s on silicon 0.9 to 2.3 eV too high. Nine of the alloy channels weren't compared, SiGe among them. The channel's gap, which the barrier for electrons subtracts, is unchecked, as are the density, the permittivity and the bonds.", "properties": {}}, "caveats": ["The potential feels no long-range field, and it sets where the ions near the interface end up, and so the interface's dipole. Melting eight pairs again in r²SCAN moved their mean barriers by up to 0.7 eV, and the standard errors leave that out.", "A stack has a gap if r²SCAN gives it over 0.3 eV at its one k-point. The others are averaged in, and the mean is unsound if they are the majority.", "By our own rule, a cell is partly crystallised if its cations' strongest Bragg peak is over half a perfect crystal's. Glassy ones have 0.15 to 0.4 of it, and some lie between.", "The hybrid's gaps of these glasses can miss those of real films by about 2 eV either way. Silica's is 9.9 eV against a measured 8.9 (Afanas'ev and Stesmans, 2000)."], "this_stack": {"electron_barrier_ev": 0.669, "hole_barrier_ev": 3.651, "r2scan_gap_at_one_k_point_ev": 0.495}, "mean_of_all_stacks": {"electron_barrier_ev": 0.748, "hole_barrier_ev": 3.571, "percent_with_a_gap": 90.0}, "partly_crystallised": false, "strongest_bragg_peak_of_the_cations": 0.145, "mean_atom_of_the_channel_faces": {"bonds_to_insulator_anions": 2.0, "bonds_to_insulator_cations": 0.0, "bonds_along_the_face": 0.0, "share_with_under_four_bonds": 0.062}, "largest_force_left_ev_angstrom": 0.067, "quench_ps": 14.1, "structure_from_learned_potential": {"lattice_angstrom": [[12.272, 0.0, 0.0], [0.0, 12.272, 0.0], [0.0, 0.0, 32.854]], "sites_fractional": [["Ga", 0.0026, 0.0022, 0.4591], ["Ga", 0.2767, 0.3018, 0.473], ["Ga", 0.9574, 0.4655, 0.4653], ["Ga", 0.2464, 0.7883, 0.4862], ["Ga", 0.4909, 0.9609, 0.4671], ["Ga", 0.7594, 0.2657, 0.462], ["Ga", 0.4559, 0.5081, 0.4658], ["Ga", 0.7629, 0.6912, 0.4884], ["Sb", 0.123, 0.3765, 0.4228], ["Sb", 0.373, 0.1255, 0.4289], ["Sb", 0.1382, 0.8756, 0.4214], ["Sb", 0.3501, 0.6456, 0.4207], ["Sb", 0.6133, 0.3853, 0.4228], ["Sb", 0.8705, 0.1263, 0.4169], ["Sb", 0.6365, 0.8559, 0.4224], ["Sb", 0.8644, 0.6226, 0.4203], ["Ga", 0.0037, 0.2509, 0.3736], ["Ga", 0.2572, 0.0085, 0.3751], ["Ga", 0.0004, 0.7489, 0.3757], ["Ga", 0.2482, 0.5037, 0.3747], ["Ga", 0.4979, 0.2465, 0.3774], ["Ga", 0.7407, 0.9914, 0.3739], ["Ga", 0.4985, 0.7495, 0.3756], ["Ga", 0.7428, 0.4961, 0.3737], ["Sb", 0.125, 0.125, 0.3268], ["Sb", 0.375, 0.375, 0.3268], ["Sb", 0.125, 0.625, 0.3268], ["Sb", 0.375, 0.875, 0.3268], ["Sb", 0.625, 0.125, 0.3268], ["Sb", 0.875, 0.375, 0.3268], ["Sb", 0.625, 0.625, 0.3268], ["Sb", 0.875, 0.875, 0.3268], ["Ga", 0.0, 0.0, 0.2802], ["Ga", 0.25, 0.25, 0.2802], ["Ga", 0.0, 0.5, 0.2802], ["Ga", 0.25, 0.75, 0.2802], ["Ga", 0.5, 0.0, 0.2802], ["Ga", 0.75, 0.25, 0.2802], ["Ga", 0.5, 0.5, 0.2802], ["Ga", 0.75, 0.75, 0.2802], ["Sb", 0.125, 0.375, 0.2335], ["Sb", 0.375, 0.125, 0.2335], ["Sb", 0.125, 0.875, 0.2335], ["Sb", 0.375, 0.625, 0.2335], ["Sb", 0.625, 0.375, 0.2335], ["Sb", 0.875, 0.125, 0.2335], ["Sb", 0.625, 0.875, 0.2335], ["Sb", 0.875, 0.625, 0.2335], ["Ga", 0.0, 0.25, 0.1868], ["Ga", 0.25, 0.0, 0.1868], ["Ga", 0.0, 0.75, 0.1868], ["Ga", 0.25, 0.5, 0.1868], ["Ga", 0.5, 0.25, 0.1868], ["Ga", 0.75, 0.0, 0.1868], ["Ga", 0.5, 0.75, 0.1868], ["Ga", 0.75, 0.5, 0.1868], ["Sb", 0.125, 0.125, 0.1401], ["Sb", 0.375, 0.375, 0.1401], ["Sb", 0.125, 0.625, 0.1401], ["Sb", 0.375, 0.875, 0.1401], ["Sb", 0.625, 0.125, 0.1401], ["Sb", 0.875, 0.375, 0.1401], ["Sb", 0.625, 0.625, 0.1401], ["Sb", 0.875, 0.875, 0.1401], ["Ga", 0.0004, 0.0037, 0.0943], ["Ga", 0.2521, 0.2444, 0.092], ["Ga", 0.9984, 0.5073, 0.0925], ["Ga", 0.2459, 0.7514, 0.0922], ["Ga", 0.5007, 0.0029, 0.0918], ["Ga", 0.7415, 0.2556, 0.0938], ["Ga", 0.4975, 0.5022, 0.0924], ["Ga", 0.7516, 0.7507, 0.0917], ["Sb", 0.1203, 0.3717, 0.0487], ["Sb", 0.3796, 0.1269, 0.0409], ["Sb", 0.1265, 0.8855, 0.0467], ["Sb", 0.3657, 0.6199, 0.046], ["Sb", 0.6192, 0.3793, 0.0442], ["Sb", 0.8743, 0.1332, 0.052], ["Sb", 0.6246, 0.8761, 0.0457], ["Sb", 0.8915, 0.645, 0.0431], ["Ga", 0.9567, 0.2911, 0.0067], ["Ga", 0.2764, 0.9726, 0.9969], ["Ga", 0.0346, 0.7619, 0.9899], ["Ga", 0.2536, 0.471, 0.9998], ["Ga", 0.4719, 0.282, 0.9934], ["Ga", 0.7622, 0.0036, 0.0053], ["Ga", 0.4849, 0.7587, 0.0022], ["Ga", 0.7714, 0.4985, 0.0075], ["Ti", 0.9039, 0.6812, 0.7132], ["O", 0.4945, 0.609, 0.5071], ["Ti", 0.6258, 0.6088, 0.9245], ["O", 0.7887, 0.7276, 0.596], ["O", 0.154, 0.1501, 0.7159], ["O", 0.9407, 0.4241, 0.6905], ["O", 0.7708, 0.9628, 0.7009], ["O", 0.855, 0.9398, 0.9693], ["Ti", 0.9601, 0.0048, 0.5634], ["O", 0.6633, 0.777, 0.5211], ["O", 0.0157, 0.037, 0.9104], ["Ti", 0.8452, 0.1371, 0.7865], ["Ti", 0.9011, 0.9153, 0.7197], ["Ti", 0.7452, 0.6805, 0.7833], ["Ti", 0.7454, 0.2227, 0.7065], ["O", 0.7301, 0.1213, 0.7488], ["O", 0.3644, 0.8441, 0.9792], ["Ti", 0.1465, 0.6703, 0.6172], ["Ti", 0.6748, 0.0732, 0.5365], ["Ti", 0.5313, 0.0242, 0.8086], ["O", 0.2814, 0.6143, 0.6562], ["O", 0.2406, 0.8611, 0.5358], ["O", 0.9884, 0.2275, 0.9578], ["O", 0.0859, 0.3926, 0.8558], ["Zr", 0.7934, 0.4442, 0.5405], ["O", 0.2565, 0.6521, 0.5806], ["O", 0.6062, 0.1594, 0.6891], ["Ti", 0.3436, 0.567, 0.7825], ["Ti", 0.1289, 0.7521, 0.7668], ["O", 0.8226, 0.7826, 0.742], ["O", 0.9579, 0.5308, 0.5173], ["O", 0.4569, 0.5265, 0.6035], ["Ti", 0.5027, 0.3887, 0.5935], ["Ti", 0.4749, 0.2684, 0.6895], ["O", 0.9584, 0.8075, 0.683], ["O", 0.0183, 0.3698, 0.6088], ["O", 0.3557, 0.1938, 0.6761], ["O", 0.9625, 0.1395, 0.5824], ["O", 0.5511, 0.9445, 0.6675], ["O", 0.4189, 0.8295, 0.4901], ["O", 0.8123, 0.73, 0.8274], ["Zr", 0.4422, 0.3074, 0.802], ["Ti", 0.0035, 0.6739, 0.5252], ["O", 0.149, 0.0145, 0.8464], ["O", 0.8728, 0.4018, 0.987], ["Zr", 0.0265, 0.9524, 0.8157], ["Ti", 0.9173, 0.9207, 0.9208], ["O", 0.2043, 0.1808, 0.6127], ["O", 0.7136, 0.1802, 0.5042], ["O", 0.9996, 0.8022, 0.937], ["Ti", 0.4562, 0.1733, 0.8907], ["O", 0.7485, 0.487, 0.8801], ["O", 0.4689, 0.7499, 0.5762], ["O", 0.3506, 0.6321, 0.9307], ["Ti", 0.7473, 0.0607, 0.8628], ["Ti", 0.1883, 0.0601, 0.8991], ["Ti", 0.2512, 0.9604, 0.573], ["O", 0.4534, 0.7987, 0.7292], ["O", 0.1945, 0.6091, 0.7896], ["Ti", 0.6936, 0.2638, 0.6072], ["O", 0.021, 0.6949, 0.581], ["Zr", 0.8596, 0.4168, 0.743], ["Ti", 0.0267, 0.9013, 0.6389], ["Ti", 0.6276, 0.0143, 0.707], ["O", 0.9816, 0.862, 0.8639], ["O", 0.9457, 0.041, 0.7536], ["O", 0.6366, 0.3809, 0.5678], ["O", 0.7143, 0.3549, 0.7229], ["O", 0.6307, 0.894, 0.5908], ["O", 0.5616, 0.0079, 0.5137], ["O", 0.2304, 0.7772, 0.7273], ["Ti", 0.2085, 0.216, 0.6657], ["Ti", 0.2271, 0.3144, 0.8612], ["Ti", 0.7074, 0.8155, 0.8533], ["O", 0.3858, 0.3926, 0.4868], ["O", 0.2199, 0.8291, 0.9039], ["O", 0.9132, 0.9009, 0.6042], ["Ti", 0.6943, 0.4405, 0.8311], ["O", 0.9738, 0.2081, 0.8117], ["Ti", 0.498, 0.8772, 0.6215], ["Ti", 0.4829, 0.8043, 0.7831], ["Ti", 0.8282, 0.4274, 0.9232], ["O", 0.4115, 0.4048, 0.6823], ["O", 0.9952, 0.0065, 0.6793], ["O", 0.9699, 0.4849, 0.9196], ["O", 0.6454, 0.1419, 0.5861], ["O", 0.1977, 0.4758, 0.9471], ["O", 0.5663, 0.3177, 0.6377], ["O", 0.1687, 0.6989, 0.9777], ["O", 0.2083, 0.2741, 0.5221], ["Ti", 0.9593, 0.3408, 0.8299], ["O", 0.7988, 0.2312, 0.6506], ["O", 0.4723, 0.1528, 0.8298], ["Ti", 0.6734, 0.1828, 0.936], ["O", 0.9039, 0.3093, 0.8823], ["O", 0.8933, 0.2361, 0.7333], ["Ti", 0.2921, 0.4813, 0.6948], ["O", 0.8706, 0.0184, 0.8248], ["O", 0.7848, 0.9061, 0.8886], ["O", 0.8435, 0.6265, 0.6682], ["O", 0.1455, 0.8015, 0.6396], ["O", 0.0146, 0.9982, 0.5131], ["O", 0.5168, 0.2256, 0.9432], ["O", 0.026, 0.8615, 0.7611], ["Ti", 0.1189, 0.5085, 0.7564], ["O", 0.2753, 0.2774, 0.8139], ["O", 0.3768, 0.3937, 0.9763], ["O", 0.2034, 0.365, 0.6645], ["O", 0.0251, 0.2241, 0.6636], ["O", 0.2618, 0.4432, 0.7506], ["Ti", 0.5113, 0.7433, 0.5224], ["O", 0.4298, 0.7568, 0.6501], ["O", 0.7428, 0.5422, 0.9537], ["O", 0.6439, 0.7216, 0.886], ["O", 0.6096, 0.1113, 0.8906], ["O", 0.3449, 0.0867, 0.8961], ["O", 0.8203, 0.2988, 0.5789], ["O", 0.6284, 0.7755, 0.796], ["O", 0.5658, 0.6842, 0.9646], ["O", 0.7253, 0.5591, 0.5106], ["O", 0.826, 0.5777, 0.748], ["O", 0.6785, 0.1099, 0.982], ["O", 0.6687, 0.5598, 0.8007], ["O", 0.8548, 0.3643, 0.4878], ["O", 0.1018, 0.6352, 0.8818], ["O", 0.4343, 0.9187, 0.815], ["Ti", 0.748, 0.8408, 0.5658], ["O", 0.3772, 0.5957, 0.7256], ["O", 0.2576, 0.4641, 0.8737], ["Ti", 0.3841, 0.6507, 0.6086], ["O", 0.4148, 0.4681, 0.8091], ["O", 0.5272, 0.5085, 0.9093], ["O", 0.134, 0.5169, 0.7019], ["O", 0.8173, 0.1203, 0.9088], ["O", 0.1423, 0.8049, 0.8204], ["O", 0.8213, 0.3838, 0.8055], ["O", 0.6449, 0.9589, 0.8363], ["Ti", 0.9334, 0.2529, 0.6154], ["O", 0.3977, 0.2986, 0.5766], ["O", 0.2059, 0.0194, 0.9519], ["O", 0.0305, 0.6467, 0.7465], ["O", 0.1024, 0.9736, 0.5946], ["O", 0.4744, 0.273, 0.7449], ["Ti", 0.0561, 0.4325, 0.6583], ["O", 0.3745, 0.9421, 0.6062], ["O", 0.0421, 0.5734, 0.6379], ["Ti", 0.8908, 0.632, 0.6155], ["O", 0.0116, 0.4202, 0.7763], ["Ti", 0.2758, 0.2168, 0.5645], ["O", 0.3777, 0.3051, 0.8856], ["Ti", 0.1047, 0.7788, 0.875], ["Ti", 0.968, 0.1847, 0.9091], ["Ti", 0.3516, 0.7276, 0.7001], ["O", 0.2979, 0.0795, 0.5462], ["Ti", 0.1067, 0.4987, 0.9014], ["O", 0.5852, 0.3467, 0.83], ["Ti", 0.2766, 0.7485, 0.946], ["O", 0.5549, 0.9902, 0.7551], ["O", 0.1402, 0.2055, 0.8926], ["Zr", 0.3711, 0.4702, 0.9179], ["O", 0.8431, 0.5153, 0.5919], ["O", 0.7428, 0.1699, 0.8262], ["Ti", 0.0123, 0.1388, 0.7098], ["O", 0.8015, 0.9822, 0.5455], ["O", 0.8814, 0.7572, 0.5154], ["O", 0.733, 0.3154, 0.9358], ["O", 0.4064, 0.6926, 0.8018], ["O", 0.1242, 0.6992, 0.4974]]}, "structure_after_r2scan": {"lattice_angstrom": [[12.272, 0.0, 0.0], [0.0, 12.272, 0.0], [0.0, 0.0, 32.854]], "sites_fractional": [["Ga", 0.0016, 0.0035, 0.4563], ["Ga", 0.2858, 0.2912, 0.473], ["Ga", 0.9653, 0.4591, 0.4646], ["Ga", 0.2337, 0.7639, 0.4776], ["Ga", 0.5052, 0.9586, 0.4673], ["Ga", 0.7631, 0.2622, 0.4602], ["Ga", 0.4638, 0.4986, 0.4658], ["Ga", 0.7728, 0.6813, 0.4889], ["Sb", 0.1298, 0.3713, 0.4239], ["Sb", 0.3797, 0.1194, 0.4297], ["Sb", 0.1334, 0.8762, 0.4189], ["Sb", 0.3574, 0.6407, 0.4223], ["Sb", 0.6155, 0.3824, 0.4227], ["Sb", 0.8709, 0.1263, 0.4145], ["Sb", 0.645, 0.8567, 0.4211], ["Sb", 0.8702, 0.6153, 0.4209], ["Ga", 0.0069, 0.253, 0.3731], ["Ga", 0.2589, 0.0096, 0.3747], ["Ga", 0.9982, 0.7476, 0.375], ["Ga", 0.2467, 0.5035, 0.3751], ["Ga", 0.4978, 0.2448, 0.377], ["Ga", 0.7414, 0.9918, 0.3719], ["Ga", 0.5013, 0.7535, 0.3754], ["Ga", 0.7432, 0.496, 0.3735], ["Sb", 0.125, 0.125, 0.3268], ["Sb", 0.375, 0.375, 0.3268], ["Sb", 0.125, 0.625, 0.3268], ["Sb", 0.375, 0.875, 0.3268], ["Sb", 0.625, 0.125, 0.3268], ["Sb", 0.875, 0.375, 0.3268], ["Sb", 0.625, 0.625, 0.3268], ["Sb", 0.875, 0.875, 0.3268], ["Ga", 0.0, 0.0, 0.2802], ["Ga", 0.25, 0.25, 0.2802], ["Ga", 0.0, 0.5, 0.2802], ["Ga", 0.25, 0.75, 0.2802], ["Ga", 0.5, 0.0, 0.2802], ["Ga", 0.75, 0.25, 0.2802], ["Ga", 0.5, 0.5, 0.2802], ["Ga", 0.75, 0.75, 0.2802], ["Sb", 0.125, 0.375, 0.2335], ["Sb", 0.375, 0.125, 0.2335], ["Sb", 0.125, 0.875, 0.2335], ["Sb", 0.375, 0.625, 0.2335], ["Sb", 0.625, 0.375, 0.2335], ["Sb", 0.875, 0.125, 0.2335], ["Sb", 0.625, 0.875, 0.2335], ["Sb", 0.875, 0.625, 0.2335], ["Ga", 0.0, 0.25, 0.1868], ["Ga", 0.25, 0.0, 0.1868], ["Ga", 0.0, 0.75, 0.1868], ["Ga", 0.25, 0.5, 0.1868], ["Ga", 0.5, 0.25, 0.1868], ["Ga", 0.75, 0.0, 0.1868], ["Ga", 0.5, 0.75, 0.1868], ["Ga", 0.75, 0.5, 0.1868], ["Sb", 0.125, 0.125, 0.1401], ["Sb", 0.375, 0.375, 0.1401], ["Sb", 0.125, 0.625, 0.1401], ["Sb", 0.375, 0.875, 0.1401], ["Sb", 0.625, 0.125, 0.1401], ["Sb", 0.875, 0.375, 0.1401], ["Sb", 0.625, 0.625, 0.1401], ["Sb", 0.875, 0.875, 0.1401], ["Ga", 0.0036, 0.0007, 0.0942], ["Ga", 0.254, 0.2412, 0.0919], ["Ga", 0.0013, 0.5049, 0.0924], ["Ga", 0.2476, 0.748, 0.0921], ["Ga", 0.5032, 0.0007, 0.0919], ["Ga", 0.7435, 0.2524, 0.0938], ["Ga", 0.4994, 0.4996, 0.0923], ["Ga", 0.7544, 0.7478, 0.0922], ["Sb", 0.1221, 0.3676, 0.0479], ["Sb", 0.382, 0.1222, 0.0399], ["Sb", 0.1292, 0.881, 0.0451], ["Sb", 0.3667, 0.6149, 0.0451], ["Sb", 0.6214, 0.3755, 0.0433], ["Sb", 0.8752, 0.1274, 0.0516], ["Sb", 0.6259, 0.8702, 0.0459], ["Sb", 0.8949, 0.642, 0.042], ["Ga", 0.96, 0.2826, 0.0065], ["Ga", 0.2822, 0.9648, 0.9964], ["Ga", 0.0397, 0.7539, 0.9888], ["Ga", 0.2584, 0.4646, 0.9991], ["Ga", 0.4775, 0.275, 0.9925], ["Ga", 0.7676, 0.9916, 0.0059], ["Ga", 0.4878, 0.7519, 0.0022], ["Ga", 0.7759, 0.4926, 0.008], ["Ti", 0.9085, 0.6647, 0.7126], ["O", 0.5045, 0.6016, 0.5052], ["Ti", 0.6295, 0.5987, 0.9251], ["O", 0.7937, 0.7144, 0.5974], ["O", 0.16, 0.1288, 0.7135], ["O", 0.9465, 0.4095, 0.6907], ["O", 0.7724, 0.947, 0.6984], ["O", 0.8595, 0.9269, 0.9689], ["Ti", 0.9652, 0.9914, 0.5608], ["O", 0.6763, 0.7685, 0.5213], ["O", 0.021, 0.0224, 0.9103], ["Ti", 0.8499, 0.1204, 0.7853], ["Ti", 0.9026, 0.899, 0.7172], ["Ti", 0.7488, 0.6655, 0.7826], ["Ti", 0.7517, 0.2069, 0.7059], ["O", 0.7357, 0.1057, 0.7475], ["O", 0.3698, 0.8375, 0.9771], ["Ti", 0.1525, 0.656, 0.6195], ["Ti", 0.6885, 0.0712, 0.5356], ["Ti", 0.533, 0.0102, 0.8069], ["O", 0.2867, 0.5966, 0.6569], ["O", 0.2487, 0.8383, 0.5273], ["O", 0.9908, 0.2144, 0.9578], ["O", 0.0923, 0.377, 0.8544], ["Zr", 0.8018, 0.4323, 0.5393], ["O", 0.261, 0.644, 0.5818], ["O", 0.612, 0.1444, 0.6877], ["Ti", 0.3468, 0.5509, 0.7823], ["Ti", 0.1308, 0.7356, 0.7675], ["O", 0.8266, 0.7679, 0.7405], ["O", 0.9622, 0.5164, 0.5185], ["O", 0.4558, 0.5062, 0.6022], ["Ti", 0.5076, 0.3706, 0.5918], ["Ti", 0.482, 0.2549, 0.689], ["O", 0.9572, 0.7899, 0.6796], ["O", 0.0263, 0.356, 0.6086], ["O", 0.364, 0.1789, 0.675], ["O", 0.9704, 0.1233, 0.5828], ["O", 0.5504, 0.9305, 0.6658], ["O", 0.4522, 0.8282, 0.4913], ["O", 0.8156, 0.7172, 0.8263], ["Zr", 0.449, 0.2937, 0.8018], ["Ti", 0.0066, 0.658, 0.5274], ["O", 0.1486, 0.0011, 0.8445], ["O", 0.8755, 0.3936, 0.9863], ["Zr", 0.0291, 0.9337, 0.8143], ["Ti", 0.9181, 0.9101, 0.9199], ["O", 0.2106, 0.1644, 0.6117], ["O", 0.7281, 0.1826, 0.5056], ["O", 0.0038, 0.7899, 0.9344], ["Ti", 0.4612, 0.1616, 0.8899], ["O", 0.7574, 0.4729, 0.88], ["O", 0.4776, 0.7318, 0.5778], ["O", 0.3555, 0.6248, 0.9272], ["Ti", 0.7504, 0.0467, 0.8615], ["Ti", 0.1927, 0.0446, 0.8976], ["Ti", 0.2541, 0.9346, 0.5662], ["O", 0.4601, 0.7834, 0.7288], ["O", 0.1973, 0.5922, 0.7901], ["Ti", 0.7008, 0.2524, 0.6074], ["O", 0.0275, 0.6829, 0.5836], ["Zr", 0.8641, 0.4013, 0.7429], ["Ti", 0.0288, 0.8832, 0.6364], ["Ti", 0.6287, 0.9987, 0.7045], ["O", 0.979, 0.8511, 0.8634], ["O", 0.9479, 0.0237, 0.7505], ["O", 0.642, 0.3666, 0.5674], ["O", 0.7205, 0.3395, 0.7223], ["O", 0.6346, 0.8775, 0.5905], ["O", 0.5733, 0.0143, 0.513], ["O", 0.2366, 0.7604, 0.7289], ["Ti", 0.2165, 0.1992, 0.6646], ["Ti", 0.2333, 0.2987, 0.8609], ["Ti", 0.71, 0.8017, 0.8524], ["O", 0.389, 0.3874, 0.4877], ["O", 0.2195, 0.8198, 0.9019], ["O", 0.9132, 0.8878, 0.602], ["Ti", 0.7013, 0.4266, 0.832], ["O", 0.9779, 0.1917, 0.8097], ["Ti", 0.4988, 0.8601, 0.6191], ["Ti", 0.4848, 0.7876, 0.7829], ["Ti", 0.8334, 0.4152, 0.925], ["O", 0.4174, 0.3897, 0.6819], ["O", 0.998, 0.9894, 0.6764], ["O", 0.9774, 0.4648, 0.9189], ["O", 0.6564, 0.1295, 0.587], ["O", 0.2038, 0.4676, 0.9458], ["O", 0.5716, 0.3048, 0.637], ["O", 0.1738, 0.6929, 0.9744], ["O", 0.2177, 0.2617, 0.5227], ["Ti", 0.9644, 0.3233, 0.8298], ["O", 0.8057, 0.218, 0.6503], ["O", 0.4769, 0.1389, 0.8284], ["Ti", 0.6764, 0.1688, 0.9351], ["O", 0.911, 0.2908, 0.8813], ["O", 0.899, 0.2208, 0.7323], ["Ti", 0.2986, 0.4672, 0.695], ["O", 0.8709, 0.0007, 0.8222], ["O", 0.7847, 0.8929, 0.8878], ["O", 0.8452, 0.6056, 0.6692], ["O", 0.1509, 0.7875, 0.6415], ["O", 0.0175, 0.9951, 0.5104], ["O", 0.5212, 0.2132, 0.9422], ["O", 0.029, 0.8437, 0.7584], ["Ti", 0.1243, 0.4916, 0.7567], ["O", 0.2817, 0.264, 0.8134], ["O", 0.3823, 0.3867, 0.9746], ["O", 0.2102, 0.3482, 0.6642], ["O", 0.0312, 0.2104, 0.6632], ["O", 0.2689, 0.4279, 0.751], ["Ti", 0.5248, 0.7342, 0.5228], ["O", 0.4305, 0.7428, 0.65], ["O", 0.7478, 0.5319, 0.953], ["O", 0.6461, 0.7074, 0.8844], ["O", 0.6143, 0.0989, 0.889], ["O", 0.3486, 0.0754, 0.8935], ["O", 0.8287, 0.2883, 0.5793], ["O", 0.6313, 0.76, 0.7946], ["O", 0.5688, 0.6755, 0.9643], ["O", 0.7332, 0.5494, 0.5118], ["O", 0.8312, 0.563, 0.7482], ["O", 0.6831, 0.0926, 0.9797], ["O", 0.6744, 0.5448, 0.801], ["O", 0.8612, 0.3586, 0.4854], ["O", 0.1007, 0.6208, 0.8807], ["O", 0.4361, 0.9045, 0.8132], ["Ti", 0.7574, 0.8303, 0.5672], ["O", 0.3839, 0.5801, 0.7258], ["O", 0.262, 0.4494, 0.873], ["Ti", 0.3901, 0.6353, 0.6084], ["O", 0.4221, 0.4548, 0.8089], ["O", 0.5342, 0.4962, 0.9094], ["O", 0.1423, 0.4993, 0.7021], ["O", 0.8228, 0.1027, 0.9071], ["O", 0.1349, 0.7875, 0.8208], ["O", 0.8273, 0.3701, 0.8054], ["O", 0.6468, 0.9447, 0.8346], ["Ti", 0.94, 0.2394, 0.6145], ["O", 0.4095, 0.2721, 0.5749], ["O", 0.2129, 0.0083, 0.9502], ["O", 0.0358, 0.6289, 0.7453], ["O", 0.1066, 0.946, 0.5899], ["O", 0.4819, 0.2589, 0.7446], ["Ti", 0.0625, 0.4161, 0.6586], ["O", 0.3758, 0.9211, 0.6011], ["O", 0.047, 0.5588, 0.6398], ["Ti", 0.8954, 0.6191, 0.6167], ["O", 0.0165, 0.4033, 0.7756], ["Ti", 0.2832, 0.1959, 0.5631], ["O", 0.3858, 0.2934, 0.8839], ["Ti", 0.0983, 0.7654, 0.8782], ["Ti", 0.9733, 0.1696, 0.9093], ["Ti", 0.3556, 0.7129, 0.7006], ["O", 0.2949, 0.0586, 0.5422], ["Ti", 0.1131, 0.4841, 0.9002], ["O", 0.5916, 0.3324, 0.8302], ["Ti", 0.2832, 0.7417, 0.944], ["O", 0.558, 0.9801, 0.7534], ["O", 0.1453, 0.1905, 0.8919], ["Zr", 0.3764, 0.4621, 0.9172], ["O", 0.8516, 0.5042, 0.5912], ["O", 0.7479, 0.1561, 0.8247], ["Ti", 0.0181, 0.1209, 0.7079], ["O", 0.808, 0.9717, 0.5443], ["O", 0.8895, 0.7458, 0.5182], ["O", 0.7416, 0.2993, 0.9347], ["O", 0.4073, 0.6782, 0.8019], ["O", 0.117, 0.6783, 0.4944]]}, "definitions": "The barrier for holes is the channel's valence edge less the insulator's, and that for electrons is the insulator's conduction edge less the channel's. By our own rule, the glass's valence edge passes over one filled level for every 20 anions, which in oxides usually puts it 0.2 to 0.7 eV under the highest, and with nitrogen can put it further. Its conduction edge passes over up to as many empty levels that are spread over fewer than ten atoms.", "run_times": ["r²SCAN and HSE06 on the channel's crystal in our DFT code (8 atoms): 64 s on 16 vCPUs (AMD EPYC).", "melt, quench and vibrations of the glass with PET-MAD, 6 runs (102 atoms): 1,871 to 3,181 s each on 4 vCPUs (AMD EPYC).", "r²SCAN relaxation of the glass in our DFT code, 6 runs (102 atoms): 281 to 571 s each on 16 vCPUs (AMD EPYC, Intel Xeon).", "levels of the glass in our DFT code, once with HSE06 and twice with dielectric-dependent PBE0, 6 runs (102 atoms): 290 to 470 s each on 16 vCPUs (AMD EPYC, Intel Xeon).", "melt and quench of the insulator on the channel with PET-MAD, 10 runs (256 atoms): 940 to 3,460 s each on 16 vCPUs (AMD EPYC, Intel Xeon).", "r²SCAN relaxation of the stack in our DFT code, 10 runs (256 atoms): 298 to 806 s each on 16 vCPUs (AMD EPYC, Intel Xeon)."]}